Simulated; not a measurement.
{"material": "amorphous Ge₂₉As₂₂Te₄₉", "nominal_atomic_percent": {"As": 22.0, "Ge": 29.0, "Te": 49.0}, "how_its_cells_were_made": "A learned potential (a NEP) cooled 6 melts of about 100 atoms (starting temperature 1200 K) at 0.7 K/ps, under 0.3 GPa, and another, PET-MAD, annealed them. VASP, in r²SCAN+rVV10 without spin, then relaxed each glass's atoms and volume at 0 K. The melts were cooled under a load, which was chosen to bring six trial glasses near their measured densities. So fast a quench leaves more disorder than a real glass has, and the composition may really crystallise or unmix.", "cell": "Number 6 of 6. One cell's values scatter about the glass's.", "atoms_in_the_cell": {"As": 22, "Ge": 29, "Te": 49}, "structure": {"method": "A learned potential's quench, last relaxed in r²SCAN+rVV10 by our DFT code.", "cubic_cell_side_angstrom": 14.538, "positions_angstrom": {"As": [[12.15, 14.06, 4.71], [8.64, 11.06, 3.24], [11.03, 10.79, 5.48], [10.77, 3.02, 6.34], [4.42, 1.63, 1.78], [12.42, 11.92, 3.53], [13.24, 5.48, 5.3], [4.26, 13.25, 9.78], [4.18, 10.9, 13.3], [1.9, 5.57, 8.08], [10.4, 1.06, 3.74], [10.52, 13.74, 8.68], [6.72, 11.44, 1.73], [6.15, 10.13, 9.28], [10.55, 7.01, 6.82], [12.84, 11.03, 7.18], [2.76, 0.28, 10.9], [12.3, 7.8, 5.27], [1.2, 7.13, 13.09], [11.93, 4.94, 7.39], [9.27, 6.3, 4.82], [1.35, 9.41, 5.21]], "Ge": [[8.06, 13.2, 8.96], [1.23, 10.23, 11.3], [0.54, 11.54, 0.64], [5.61, 4.6, 3.81], [9.15, 9.36, 7.28], [13.27, 2.64, 2.56], [0.03, 2.05, 13.22], [9.47, 8.81, 14.51], [8.27, 5.04, 13.1], [14.02, 6.11, 0.02], [11.2, 2.22, 11.1], [8.65, 4.14, 5.81], [3.24, 2.65, 10.13], [5.58, 5.86, 5.94], [13.29, 9.97, 14.42], [6.07, 0.21, 9.03], [13.97, 8.84, 6.73], [14.36, 0.36, 5.67], [7.22, 1.36, 12.59], [10.44, 12.25, 2.09], [3.33, 6.82, 6.48], [5.31, 12.58, 11.89], [4.84, 5.71, 14.48], [2.68, 13.31, 3.06], [2.13, 5.09, 12.05], [11.97, 5.43, 13.38], [10.5, 13.05, 6.29], [11.56, 6.28, 11.02], [0.65, 14.05, 9.91]], "Te": [[0.59, 4.24, 1.35], [3.66, 5.91, 9.98], [6.12, 2.43, 10.46], [1.82, 12.32, 12.96], [3.05, 2.51, 7.41], [0.29, 3.6, 10.91], [11.04, 10.42, 9.03], [6.15, 6.53, 2.14], [9.98, 0.17, 1.37], [9.83, 8.85, 2.65], [5.81, 14.17, 13.87], [0.93, 11.58, 9.07], [3.46, 3.28, 3.58], [6.92, 4.55, 7.72], [2.95, 7.42, 0.47], [13.72, 13.67, 1.26], [6.86, 9.48, 14.47], [1.62, 13.06, 5.52], [3.38, 9.4, 6.93], [5.25, 10.56, 3.73], [8.48, 14.11, 5.07], [11.95, 2.82, 13.79], [7.08, 7.83, 5.05], [3.77, 9.11, 11.4], [1.93, 6.96, 4.29], [1.91, 0.6, 1.35], [5.26, 0.94, 6.69], [7.53, 3.02, 0.0], [9.46, 0.25, 11.92], [9.5, 4.46, 10.86], [9.64, 1.76, 8.4], [7.67, 11.6, 11.08], [11.62, 4.64, 3.42], [13.55, 14.25, 11.94], [10.15, 8.47, 11.81], [7.19, 11.53, 7.08], [0.2, 7.56, 8.87], [6.29, 6.58, 12.4], [3.69, 3.54, 13.49], [13.2, 9.26, 11.88], [7.56, 2.87, 3.81], [5.16, 14.11, 3.25], [13.7, 0.79, 8.16], [2.7, 10.81, 2.18], [10.95, 11.29, 14.24], [13.34, 8.05, 1.65], [0.18, 2.75, 4.85], [7.53, 8.01, 9.08], [9.89, 5.98, 0.44]]}}, "density": {"method": "The volume that VASP's r²SCAN+rVV10 gave after the learned potential's quench.", "known_error": "It was about 4% under the measured density in 32 chalcogenide glasses and films.", "g_per_cm3": 5.41}, "thermal_conductivity": {"method": "Calculated by the harmonic theory of Allen and Feldman, in r²SCAN+rVV10 without spin, by our plane-wave PAW DFT code. That relaxed the cell's atoms again at its volume, to 0.003 eV/Å, and found its force constants by perturbation theory, at 300 eV and Γ. They were interpolated to 4×4×4 wavevectors. The long-ranged forces of the Born charges are left out in this cell, where the filled and empty levels at that k-point, which may be a defect's, lie within 0.5 eV, and the levels there are smeared by 0.05 eV. A mode's diffusivity sums its couplings to the others by the heat flux, and we gave that sum's delta function a Gaussian's standard deviation of 0.33 meV, which is four spacings of the lower half of the modes. The modes have Bose–Einstein statistics, and the structure is frozen at every temperature. Anharmonicity, the long free paths of sound waves, any electrons' heat and a film's interfaces are left out.", "known_error": "It usually reads low, and it failed its check on changes. For about 35 chalcogenide glasses and films at room temperature, it gave a median of about 0.75 of the measured value, and 0.6 to 1.15 for eight in ten. Most bulk selenides read about 0.7, as did Ge₂Sb₂Te₅, the best-measured film, while one laboratory's films and two Te-rich glasses mostly read high. It followed the changes among bulk Ge–Ga–Se glasses, but among like tellurides it did worse than assuming none. Other temperatures are unchecked, and many such glasses soften or crystallise below 600 K.", "at_300_k_w_per_m_k": 0.148, "along_x_y_and_z_at_300_k_w_per_m_k": [0.166, 0.146, 0.132], "by_temperature_w_per_m_k": {"100 K": 0.138, "150 K": 0.144, "200 K": 0.146, "250 K": 0.147, "300 K": 0.148, "400 K": 0.149, "500 K": 0.149, "600 K": 0.149}}, "run_times": ["r²SCAN+rVV10 relaxation, perturbation theory and Allen–Feldman sums in our DFT code (100 atoms): 990 s on 16 vCPUs (AMD EPYC)."]}